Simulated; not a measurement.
{"molecule": "SiF2(OMe)", "what": "The cross section and rate for the ionisation of difluoro(methoxo)silicon by electrons, with its polarisability, in the gas", "formula": "CH3F2OSi", "ligands": {"OMe": "methoxo"}, "about": "Each species is calculated as one molecule in vacuum, in its lowest form found. Molecules are chosen to fill series, and some have never been made.", "series": ["The ions of Si(OMe)X2, in the gas", "The ions of SiF2X, in the gas", "The ions of SiFₙ(OMe), in the gas", "The ions of SiF₃₋ₙ(OMe)ₙ, in the gas"], "method": {"structure": "The lowest form found of the neutral, a doublet, from starts that the learned potential OrbMol-v2 proposed. It was relaxed in ωB97X-D3(BJ), in PySCF.", "cross_section": "The binary-encounter-Bethe (BEB) model of Kim and Rudd (Phys. Rev. A 50, 3954), a formula with no fitted constant, on the binding and kinetic energies of Hartree–Fock orbitals from PySCF 2.15.1. Those are in def2-TZVP. The level with the largest share (96%) of the orbital that ωB97X-D3(BJ)'s ion lacks is moved to ωB97M-V's vertical ionisation energy, as is any that lies above that, and the others keep Hartree–Fock's energies, which are often too deep. The rates depend strongly on those levels, so they're rougher than the peak. It's the total over all the ions that a collision gives, but leaves out excitation followed by autoionisation. Orbitals of like energies are listed together. Atoms beyond Ne have that basis uncontracted, and SBKJC core potentials, after Huo and Kim (Chem. Phys. Lett. 319, 576). Ionisation from those cores is left out.", "on_G₀W₀'s_levels": "The same sum, on ωB97X-D3(BJ)'s orbitals in that basis, with their binding energies from PySCF's G₀W₀ (density-fitted, by analytic continuation), and with no level moved. Each estimates a band of the photoelectron spectrum, without spin–orbit coupling, though beyond about 20 eV a real band often breaks up into satellites. Levels that DFT puts deeper than 40 eV only keep DFT's energies, and are marked so. A level's make-up is Löwdin's, in the free atoms' orbitals. Each spin has levels of its own, which only roughly stand for the ion's multiplets.", "dipole_and_polarisability": "ωB97M-V without its VV10 term, in PySCF, with all electrons in x2c-TZVPPall and diffuse functions. The polarisability is the electronic part alone, from the dipole in small static fields."}, "checks_against_measurements": ["On 13 measured peak cross sections of main-group molecules (etchants, CO2 and halides of Si, Ga, Ge and Sn), BEB on Hartree–Fock's levels is off by a mean of 1.54 Å² (20.6%), and it misses the limits that were set beforehand (20% in values, 50% in their differences, and 85% of those with the right sign). Its mean signed error is -9.8%, and its largest is 3.71 Å². Its differences between related molecules are 38% off, and 10 of the 11 that are clearly not zero have the right sign. On those 13, BEB on G₀W₀'s levels is off by 22.7%, and misses the limits too. On 7 more (alcohols, oxides of nitrogen and C2H2), which are too few to judge, the two are off by 12.5% and 20.6%, or 16.1% and 19.5% with a rough value for SiMe4.", "The rates, and the cross sections away from the peak, aren't checked.", "On 240 measured photoelectron bands up to 20 eV, of 50 small closed-shell molecules with no metal (matched in order), G₀W₀ is off by a mean of 0.24 eV (1.6%) and at most 1.0 eV, which passes the limit of 3% that was set beforehand. On 58 measured first bands of closed shells, many with heavy atoms, G₀W₀ is off by a mean of 0.15 eV (1.3%) and at most 0.5 eV, which passes the limit of 3% that was set beforehand. Radicals' aren't checked.", "On 16 measured polarisabilities (of hydrides, halides, three metallocenes and OsO4), ωB97M-V is off by a mean of 0.31 Å³ (3.6%), which passes the limit of 6% that was set beforehand, as do its trends. It had no case like this one, so this counts as unchecked."], "vertical_ionisation_energy_eV": {"ωB97M-V": 9.26, "PBE0-D3(BJ)": 9.46, "r²SCAN-D4": 9.38, "B2GP-PLYP-D3(BJ)": 9.38, "CCSD(T)": 9.37}, "Hartree–Fock_orbitals_[binding_eV,kinetic_eV,electrons]": [[10.6, 33.3, 1, "moved to the ionisation energy"], [13.3, 50.6, 1], [13.5, 50.3, 1], [13.8, 49.3, 1], [14.2, 45.4, 1], [17.0, 56.3, 2], [17.5, 52.1, 2], [17.7, 79.8, 2], [18.1, 60.9, 2], [18.2, 74.8, 2], [18.6, 73.3, 1], [19.1, 70.9, 1], [19.3, 61.4, 2], [19.5, 75.7, 1], [19.9, 78.3, 1], [21.2, 66.5, 1], [21.8, 64.4, 1], [26.0, 41.5, 2], [37.5, 69.7, 2], [43.5, 102.5, 4], [307.5, 436.0, 2], [560.0, 794.4, 2], [715.6, 1013.4, 4]], "BEB_cross_section_Å²": {"10 eV": 0.0566, "12 eV": 0.216, "15 eV": 0.552, "20 eV": 1.58, "30 eV": 4.15, "50 eV": 6.81, "70 eV": 7.79, "100 eV": 8.09, "200 eV": 7.06, "500 eV": 4.47, "1000 eV": 2.79}, "its_peak": {"eV": 98, "Å²": 8.1}, "BEB_rate_coefficient_for_Maxwellian_electrons_m³_per_s": {"kT = 2 eV": {"value": 1.1e-16, "with_the_methods'_highest_and_lowest_ionisation_energies": [1e-16, 1.1e-16]}, "kT = 3 eV": {"value": 9e-16, "with_the_methods'_highest_and_lowest_ionisation_energies": [8.5e-16, 9e-16]}, "kT = 5 eV": {"value": 6.5e-15, "with_the_methods'_highest_and_lowest_ionisation_energies": [6.3e-15, 6.5e-15]}, "kT = 10 eV": {"value": 4.1e-14, "with_the_methods'_highest_and_lowest_ionisation_energies": [4e-14, 4.1e-14]}}, "on_G₀W₀'s_levels": {"G₀W₀_levels_[binding_eV,kinetic_eV,electrons,make-up]": [[9.7, 37.6, 1, "35% Si 3s, 29% Si 3p"], [12.2, 54.7, 2, "64% O 2p"], [12.7, 53.6, 1, "56% O 2p"], [13.1, 51.1, 1, "48% O 2p"], [15.6, 82.8, 3, "90% F 2p"], [15.9, 81.1, 1, "88% F 2p"], [16.0, 71.7, 2, "69% F 2p"], [16.5, 56.0, 2, "38% F 2p, 26% C 2p"], [16.5, 64.6, 2, "64% F 2p"], [16.7, 44.9, 1, "30% C 2p, 25% F 2p"], [17.0, 50.8, 1, "38% F 2p, 20% C 2p"], [17.7, 58.6, 2, "40% F 2p, 27% O 2p"], [17.8, 72.5, 2, "76% F 2p"], [19.5, 60.6, 2, "52% F 2p"], [23.5, 43.3, 2, "38% C 2s, 29% H 1s"], [32.1, 70.3, 2, "66% O 2s"], [37.5, 102.6, 4, "86% F 2s"], [281.4, 435.6, 2, "99% C 1s", "DFT's"], [523.6, 793.8, 2, "100% O 1s", "DFT's"], [673.9, 1012.9, 4, "100% F 1s", "DFT's"]], "BEB_cross_section_Å²": {"10 eV": 0.0205, "12 eV": 0.154, "15 eV": 0.613, "20 eV": 2.09, "30 eV": 5.02, "50 eV": 7.94, "70 eV": 8.96, "100 eV": 9.22, "200 eV": 7.95, "500 eV": 5.0, "1000 eV": 3.11}, "its_peak": {"eV": 94, "Å²": 9.23}, "BEB_rate_coefficient_for_Maxwellian_electrons_m³_per_s": {"kT = 2 eV": 1.1e-16, "kT = 3 eV": 1e-15, "kT = 5 eV": 7.8e-15, "kT = 10 eV": 4.9e-14}, "agreement": "Its first level, at 9.67 eV, is 4% above ωB97M-V's vertical ionisation energy. Its peak is 14% above that on Hartree–Fock's levels, and its rate at kT = 3 eV is 11% above theirs."}, "in_ωB97M-V": {"dipole_moment_D": 2.54, "mean_polarisability_Å³": 6.56}, "atoms_in_ωB97X-D3(BJ)_Å": "Si 0.000 0.000 0.000; F 1.568 -0.193 -0.195; F -0.490 1.086 -1.070; C -1.423 1.128 2.012; O -0.214 0.570 1.505; H -1.838 1.863 1.317; H -2.161 0.343 2.196; H -1.185 1.621 2.955", "run_times": ["ωB97X-D3(BJ) relaxations of a neutral species, with its vibrations, and its single points in four functionals and with spin–orbit coupling, and its ions at that structure, its Hartree–Fock orbitals and its dipole in small fields, in PySCF (8 atoms): 524 s on 4 vCPUs (AMD EPYC).", "ωB97X-D3(BJ) single points of a neutral and its cation, with the neutral's Hartree–Fock orbitals and G0W0 levels, in PySCF (8 atoms): 79 s on 4 vCPUs (AMD EPYC)."]}